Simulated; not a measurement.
{"formula": "Hf2ZrAl", "space_group": "P4/mmm", "property": "relaxed structure and formation energy", "method": {"name": "r²SCAN", "program": "dft", "known_error": "On alloys and other crystals with few anions or none in our tests, it missed measured formation enthalpies by 0.05 eV per atom and volumes by 1.5% on average. Its competing phases and elements may have used any of our builds. Put on one zero, their energies agreed within 0.13 meV per atom in nine of ten, but about one magnetic run in fifty ended in another state."}, "notes": ["A learned potential took the relaxation's first steps, and DFT finished it. No distortion of lower symmetry was looked for, except any that an order of spins or orbitals brings, so the crystal may be unstable against one.", "The values with spin–orbit coupling rest on a further run, with no atom moved. All the others leave it out.", "The hull is built from a list of measured and predicted phases of these elements, in the same method. Most of those were relaxed by a learned potential and then loosely by DFT, which in a few left the potential's cell as it was.", "In our tests the cohesive energies of 22 transition metals missed by 0.4 eV per atom on average, and a compound carries its elements' errors in proportion.", "The states at the Fermi level are averaged over about 0.1 eV.", "The formation energy is relative to hcp Hf, ω-Zr (lower in r²SCAN than its usual form) and fcc Al.", "Our list of phases has no other structure of this formula, so none was compared."], "structure": {"cell": {"a": 4.339, "c": 4.342}, "sites": [["Hf", "2e", 0, 0.5, 0.5], ["Zr", "1a", 0, 0, 0], ["Al", "1c", 0.5, 0.5, 0]], "relaxed_in": "r²SCAN", "before_relaxation": {"source": "a calculated one from the Alexandria database", "space_group": "P4/mmm", "cell": {"a": 4.345, "c": 4.365}, "sites": [["Hf", "2e", 0, 0.5, 0.5], ["Zr", "1a", 0, 0, 0], ["Al", "1c", 0.5, 0.5, 0]]}}, "values": {"formation_energy_eV_per_atom": -0.261, "energy_above_hull_meV_per_atom": 31, "cohesive_energy_eV_per_atom": 5.76, "band_gap_eV": 0.0, "states_at_fermi_level_per_eV_per_atom": 0.77, "unenhanced_sommerfeld_coefficient_mJ_per_K2_per_mol_of_atoms": 1.81, "density_g_per_cm3": 9.65, "volume_Å3_per_atom": 20.43, "magnetic_order": "none", "formation_energy_with_spin_orbit_eV_per_atom": -0.26, "band_gap_with_spin_orbit_eV": 0.0, "states_at_fermi_level_with_spin_orbit_per_eV_per_atom": 0.83, "dimensions_of_bonding": 3, "is_polar": false, "nearest_neighbours_Å": {"Hf–Hf": 3.07, "Zr–Al": 3.07}, "neighbours": {"Hf": "4 Hf at 3.07 Å, 4 Zr at 3.07 Å and 4 Al at 3.07 Å [cuboctahedron]", "Zr": "4 Al at 3.07 Å and 8 Hf at 3.07 Å [cuboctahedron]", "Al": "4 Zr at 3.07 Å and 8 Hf at 3.07 Å [cuboctahedron]"}, "lowest_mixture_of_other_formulas": [{"formula": "Hf", "share_of_atoms": 0.417}, {"formula": "Zr4Al3", "space_group": "P6/mmm", "share_of_atoms": 0.292, "formation_energy_eV_per_atom": -0.512, "structure_is_from": "the Materials Project"}, {"formula": "Hf2Zr2Al3", "space_group": "P6/mmm", "share_of_atoms": 0.292, "formation_energy_eV_per_atom": -0.49, "structure_is_from": "OQMD"}], "energy_above_that_mixture_meV_per_atom": 31}, "notes_on_the_results": {"notes": ["The relaxed crystal is itself among the listed phases, one from Alexandria.", "No lower state came from starting with parallel or opposed spins."]}, "run_times": {"relaxation_and_ground_state": ["The learned potential PET-MAD, first guess at the structure, which DFT may not use (4 atoms): 11 s on 4 vCPUs (AMD EPYC).", "r²SCAN single point, 12 runs: from 5 s (4 atoms, 392 k-points, light settings) to 21 s (8 atoms, 192 k-points, spin-polarised, light settings) on 4 vCPUs (AMD EPYC), summing to 2.1 min.", "r²SCAN relaxation (4 atoms, 432 k-points, 5 steps): 10 s on 4 vCPUs (AMD EPYC).", "r²SCAN relaxation (4 atoms, 2,592 k-points, 4 steps): 11 s on 16 vCPUs (AMD EPYC).", "r²SCAN single point with band energies (4 atoms, 588 k-points, bands at 249 k-points): 10 s on 4 vCPUs (AMD EPYC).", "r²SCAN single point with density of states (4 atoms, 13×13×13 k-mesh): 16 s on 4 vCPUs (AMD EPYC).", "r²SCAN+SOC single point with density of states (4 atoms, 13×13×13 k-mesh): 17 s on 16 vCPUs (AMD EPYC).", "Together these used 19 vCPU-minutes."]}}